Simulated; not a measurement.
{"material": "amorphous Ga₀.₆Si₀.₄O₁.₄₆N₀.₁₆ on 4H-SiC", "family": "amorphous insulators on GaN and silicon carbide", "design": {"channel": "4H-SiC", "host": "Ga", "guest": "Si", "share": 0.4, "nitrogen": 0.1}, "what": "one cell of amorphous Ga₀.₆Si₀.₄O₁.₄₆N₀.₁₆", "formula": "Ga27N7O66Si18", "method": "Quenched from the melt with the learned potential PET-MAD, which also gave the vibrations, and relaxed with its cell in r²SCAN (our DFT code). The gap with vibrations is from one snapshot, so its difference from the gap at rest is noisy. A gap is at Γ. It passes over one filled level for every 20 anions, and up to as many empty ones that are spread over fewer than ten atoms. The optical permittivity is from r²SCAN in VASP.", "check_against_measurements": {"summary": "Barriers for holes were compared with 18 photoemission values from three groups, mostly of simple oxides on GaN. A change of insulator within one group's values was 0.63 eV off, against 1.03 eV for predicting no change, but among the metal oxides alone it was hardly better than predicting no change. Barriers for electrons failed the same check (1.6 eV off, no better than no change), and oxynitrides, the interface's own dipole and the other properties are unchecked.", "properties": {"barrier for holes": {"bar": "missed, with an error in a change of 0.63 eV, where 0.5 was allowed and predicting no change gives 1.03", "least_change_taken_as_resolved": "0.65 eV"}}, "failed": {"barrier for electrons": "an error in a change of 1.63 eV, against a bar of 0.50 and 1.60 for predicting no change"}}, "known_limit": "Against 12 measured cases on GaN and SiC, ten of this method's conduction edges were within about 0.8 eV, as often high as low. MgO's was about 3 eV too low, and that of an oxide of Al and Ti 1.5 eV too high. So a change in the barrier for electrons between insulators was no better than predicting none.", "caveats": ["By our own rule, a cell is partly crystallised if its cations' strongest Bragg peak is over half a perfect crystal's. Glassy ones have 0.15 to 0.4 of it, and some lie between.", "The hybrid's gaps of these glasses can miss those of real films by about 2 eV either way. Silica's is 9.9 eV against a measured 8.9 (Afanas'ev and Stesmans, 2000), and MgO's barriers on GaN are 2.3 eV for holes and 0.1 for electrons, against a measured 1.2 and 2.8 (Supardan and colleagues, 2019)."], "quench_ps": 13.8, "partly_crystallised": false, "density_g_cm3": 3.431, "optical_permittivity_zz": 2.753, "gap_ev": {"r2scan": 2.893, "hse06": 4.058, "dielectric_dependent_pbe0": 5.962, "dielectric_dependent_pbe0_with_vibrations": 5.725}, "cations": {"Ga": {"anions_around": 4.111, "median_bond_angstrom": 1.883}, "Si": {"anions_around": 4.0, "median_bond_angstrom": 1.622}}, "largest_force_left_ev_angstrom": 0.127, "structure_from_learned_potential": {"lattice_angstrom": [[12.125, 0.0, 0.0], [0.0, 12.125, 0.0], [0.0, 0.0, 12.125]], "sites_fractional": [["Ga", 0.3241, 0.0633, 0.7127], ["O", 0.6084, 0.115, 0.8028], ["Ga", 0.023, 0.5467, 0.4954], ["O", 0.9491, 0.2753, 0.6123], ["O", 0.325, 0.8328, 0.3532], ["O", 0.2903, 0.0433, 0.229], ["O", 0.4469, 0.6273, 0.7353], ["Ga", 0.9751, 0.4037, 0.9714], ["O", 0.6691, 0.9564, 0.3698], ["Ga", 0.3934, 0.9461, 0.2972], ["N", 0.8026, 0.3392, 0.4258], ["O", 0.8188, 0.1055, 0.2474], ["O", 0.2743, 0.0293, 0.853], ["N", 0.8683, 0.1226, 0.7906], ["Si", 0.5893, 0.0594, 0.349], ["O", 0.7412, 0.5058, 0.2485], ["O", 0.1765, 0.6574, 0.8951], ["O", 0.0781, 0.6426, 0.0887], ["O", 0.201, 0.0939, 0.4509], ["O", 0.6231, 0.7486, 0.5753], ["O", 0.698, 0.1092, 0.0445], ["O", 0.6141, 0.4526, 0.752], ["O", 0.5577, 0.3105, 0.5598], ["O", 0.7588, 0.3036, 0.1638], ["O", 0.7944, 0.5704, 0.8654], ["Ga", 0.0507, 0.1344, 0.0994], ["Si", 0.7703, 0.4392, 0.1404], ["O", 0.6359, 0.7653, 0.1395], ["Ga", 0.4682, 0.4897, 0.7903], ["Ga", 0.3844, 0.7014, 0.3808], ["Si", 0.3824, 0.6161, 0.1539], ["O", 0.6505, 0.1662, 0.4178], ["Si", 0.7138, 0.6727, 0.892], ["O", 0.6831, 0.7357, 0.7805], ["O", 0.2873, 0.6716, 0.5127], ["O", 0.4529, 0.9803, 0.7512], ["Ga", 0.5434, 0.0779, 0.1], ["Si", 0.1691, 0.588, 0.0093], ["O", 0.4966, 0.9335, 0.1778], ["O", 0.785, 0.4174, 0.6352], ["O", 0.0684, 0.0786, 0.8197], ["Ga", 0.1865, 0.3103, 0.9797], ["Ga", 0.1598, 0.7599, 0.5471], ["O", 0.3416, 0.6015, 0.2779], ["Si", 0.7027, 0.8025, 0.6677], ["O", 0.2129, 0.7372, 0.7008], ["N", 0.0388, 0.2586, 0.9911], ["O", 0.3084, 0.2964, 0.8829], ["Si", 0.5212, 0.8229, 0.1005], ["O", 0.3445, 0.207, 0.6883], ["Ga", 0.0301, 0.3787, 0.7004], ["O", 0.8485, 0.7122, 0.1725], ["O", 0.4765, 0.4483, 0.9341], ["Ga", 0.7638, 0.2359, 0.3106], ["Ga", 0.7983, 0.9298, 0.3026], ["Ga", 0.6247, 0.4364, 0.6038], ["Si", 0.2128, 0.7729, 0.8366], ["Ga", 0.8789, 0.762, 0.4885], ["Ga", 0.4148, 0.9368, 0.9038], ["N", 0.7914, 0.9222, 0.1461], ["O", 0.934, 0.403, 0.8204], ["Si", 0.574, 0.0237, 0.7118], ["Ga", 0.3329, 0.648, 0.6535], ["Ga", 0.772, 0.4385, 0.8019], ["O", 0.763, 0.6433, 0.4437], ["O", 0.5902, 0.5371, 0.5061], ["O", 0.5945, 0.1247, 0.2329], ["O", 0.8967, 0.8592, 0.3815], ["O", 0.1224, 0.8701, 0.8587], ["O", 0.9097, 0.0912, 0.045], ["O", 0.0268, 0.0473, 0.5697], ["N", 0.8923, 0.4722, 0.0813], ["O", 0.6673, 0.4422, 0.0486], ["O", 0.2785, 0.2388, 0.0796], ["O", 0.3498, 0.426, 0.7151], ["O", 0.5585, 0.0902, 0.596], ["O", 0.1306, 0.8845, 0.4783], ["O", 0.0211, 0.695, 0.5216], ["Ga", 0.2815, 0.074, 0.0793], ["O", 0.8275, 0.8003, 0.6236], ["Si", 0.8008, 0.0568, 0.1181], ["Si", 0.556, 0.5167, 0.0155], ["Si", 0.1498, 0.9984, 0.8919], ["O", 0.742, 0.2099, 0.6098], ["O", 0.5323, 0.2502, 0.0549], ["Si", 0.1486, 0.0034, 0.5337], ["Si", 0.6258, 0.6612, 0.4742], ["O", 0.3312, 0.8123, 0.8762], ["O", 0.08, 0.4863, 0.612], ["O", 0.1547, 0.3104, 0.7461], ["O", 0.0688, 0.1649, 0.2415], ["O", 0.532, 0.8704, 0.9769], ["O", 0.4918, 0.5422, 0.1278], ["O", 0.6626, 0.9283, 0.6933], ["O", 0.9559, 0.5246, 0.3699], ["O", 0.7764, 0.7594, 0.9743], ["Ga", 0.9581, 0.1554, 0.9054], ["Ga", 0.8079, 0.498, 0.3814], ["O", 0.4171, 0.7426, 0.1237], ["O", 0.6023, 0.6249, 0.9517], ["Si", 0.6186, 0.1966, 0.5463], ["N", 0.1434, 0.0312, 0.0284], ["Ga", 0.9738, 0.1053, 0.6876], ["O", 0.2871, 0.5768, 0.0674], ["Ga", 0.4055, 0.2295, 0.9821], ["Ga", 0.9396, 0.6108, 0.1218], ["Si", 0.2883, 0.3118, 0.746], ["Ga", 0.7357, 0.1847, 0.7866], ["N", 0.4192, 0.0691, 0.0038], ["O", 0.4667, 0.0379, 0.3899], ["O", 0.232, 0.9829, 0.6342], ["O", 0.737, 0.3033, 0.8858], ["Ga", 0.1797, 0.1027, 0.3096], ["Si", 0.8291, 0.31, 0.5614], ["O", 0.129, 0.459, 0.9777], ["Si", 0.7638, 0.7906, 0.1048], ["Ga", 0.6753, 0.2695, 0.0253], ["O", 0.5358, 0.7025, 0.3871]]}, "structure_after_r2scan": {"lattice_angstrom": [[12.248, 0.072, 0.14], [0.072, 11.768, 0.293], [0.14, 0.293, 11.902]], "sites_fractional": [["Ga", 0.3264, 0.0804, 0.7044], ["O", 0.5957, 0.11, 0.8098], ["Ga", 0.0059, 0.5923, 0.4758], ["O", 0.9569, 0.2438, 0.6154], ["O", 0.322, 0.8033, 0.3641], ["O", 0.2733, 0.027, 0.2436], ["O", 0.4606, 0.6344, 0.6829], ["Ga", 0.9692, 0.4056, 0.9809], ["O", 0.6644, 0.9592, 0.3856], ["Ga", 0.3831, 0.9362, 0.3092], ["N", 0.8266, 0.3264, 0.4174], ["O", 0.8117, 0.1065, 0.2357], ["O", 0.2737, 0.0422, 0.8473], ["N", 0.8579, 0.1056, 0.8041], ["Si", 0.5816, 0.0554, 0.3432], ["O", 0.7297, 0.5081, 0.2494], ["O", 0.1696, 0.6746, 0.9503], ["O", 0.0899, 0.6086, 0.1523], ["O", 0.1565, 0.1398, 0.4653], ["O", 0.652, 0.7548, 0.5671], ["O", 0.6975, 0.104, 0.0267], ["O", 0.6297, 0.4644, 0.7375], ["O", 0.5865, 0.3361, 0.5363], ["O", 0.741, 0.3064, 0.1683], ["O", 0.7927, 0.5637, 0.8633], ["Ga", 0.0385, 0.1153, 0.1029], ["Si", 0.7628, 0.4448, 0.1385], ["O", 0.6327, 0.7357, 0.1414], ["Ga", 0.4879, 0.5121, 0.7719], ["Ga", 0.3928, 0.6622, 0.399], ["Si", 0.3847, 0.5876, 0.1594], ["O", 0.6334, 0.1776, 0.394], ["Si", 0.7196, 0.6745, 0.8872], ["O", 0.7024, 0.7491, 0.7734], ["O", 0.2806, 0.6516, 0.5146], ["O", 0.449, 0.9845, 0.7443], ["Ga", 0.5389, 0.0271, 0.0904], ["Si", 0.1652, 0.5758, 0.0471], ["O", 0.4849, 0.8986, 0.1984], ["O", 0.8009, 0.3894, 0.6372], ["O", 0.0677, 0.0862, 0.8106], ["Ga", 0.1761, 0.3065, 0.9863], ["Ga", 0.1991, 0.7795, 0.4598], ["O", 0.354, 0.5724, 0.2901], ["Si", 0.7198, 0.8206, 0.6571], ["O", 0.2214, 0.7085, 0.7378], ["N", 0.0305, 0.2528, 0.9961], ["O", 0.2988, 0.304, 0.8845], ["Si", 0.5188, 0.7987, 0.1103], ["O", 0.3379, 0.2316, 0.6814], ["Ga", 0.0152, 0.3795, 0.6925], ["O", 0.8586, 0.712, 0.1692], ["O", 0.4797, 0.4606, 0.916], ["Ga", 0.7722, 0.23, 0.3091], ["Ga", 0.7797, 0.8876, 0.3169], ["Ga", 0.6627, 0.4497, 0.5912], ["Si", 0.2189, 0.7675, 0.858], ["Ga", 0.9442, 0.8671, 0.51], ["Ga", 0.4077, 0.9459, 0.9037], ["N", 0.7633, 0.9115, 0.1551], ["O", 0.9298, 0.3916, 0.8247], ["Si", 0.5694, 0.0343, 0.7052], ["Ga", 0.3162, 0.6193, 0.6658], ["Ga", 0.7736, 0.4244, 0.8078], ["O", 0.7473, 0.7395, 0.3666], ["O", 0.7113, 0.5562, 0.4841], ["O", 0.5833, 0.0982, 0.2121], ["O", 0.9114, 0.9195, 0.3751], ["O", 0.131, 0.8737, 0.8521], ["O", 0.906, 0.0688, 0.0426], ["O", 0.0198, 0.9944, 0.5886], ["N", 0.8911, 0.4724, 0.0952], ["O", 0.6717, 0.4521, 0.0378], ["O", 0.2693, 0.2343, 0.0877], ["O", 0.3396, 0.4563, 0.7161], ["O", 0.5466, 0.1162, 0.5938], ["O", 0.1552, 0.9298, 0.4379], ["O", 0.0521, 0.7378, 0.489], ["Ga", 0.2722, 0.069, 0.0893], ["O", 0.8476, 0.8333, 0.6224], ["Si", 0.7937, 0.0458, 0.1187], ["Si", 0.5566, 0.5183, 0.0042], ["Si", 0.1508, 0.0028, 0.8871], ["O", 0.7497, 0.1835, 0.5784], ["O", 0.5161, 0.2787, 0.056], ["Si", 0.1464, 0.0214, 0.5374], ["Si", 0.6571, 0.6897, 0.4516], ["O", 0.3349, 0.8135, 0.8972], ["O", 0.0176, 0.4923, 0.586], ["O", 0.1497, 0.3414, 0.7395], ["O", 0.0527, 0.1453, 0.2454], ["O", 0.5354, 0.886, 0.9974], ["O", 0.4953, 0.5212, 0.1245], ["O", 0.6628, 0.9441, 0.6767], ["O", 0.9377, 0.5577, 0.3492], ["O", 0.7731, 0.7585, 0.9739], ["Ga", 0.9556, 0.1572, 0.9038], ["Ga", 0.8044, 0.4829, 0.3767], ["O", 0.4129, 0.7188, 0.1174], ["O", 0.5983, 0.6359, 0.9394], ["Si", 0.6258, 0.207, 0.529], ["N", 0.1423, 0.0265, 0.0265], ["Ga", 0.9584, 0.0884, 0.6924], ["O", 0.2868, 0.5411, 0.0861], ["Ga", 0.3982, 0.234, 0.9912], ["Ga", 0.946, 0.5906, 0.1804], ["Si", 0.2802, 0.3336, 0.7468], ["Ga", 0.7262, 0.1424, 0.8577], ["N", 0.4111, 0.0681, 0.0101], ["O", 0.459, 0.0309, 0.3914], ["O", 0.2389, 0.995, 0.6255], ["O", 0.7311, 0.294, 0.9007], ["Ga", 0.158, 0.0852, 0.3256], ["Si", 0.84, 0.2849, 0.5562], ["O", 0.1197, 0.4583, 0.9903], ["Si", 0.7601, 0.7774, 0.1081], ["Ga", 0.6583, 0.2701, 0.0424], ["O", 0.5358, 0.6699, 0.4112]]}, "run_times": ["r²SCAN and HSE06 on the channel's crystal in our DFT code (8 atoms): 8 s on 16 vCPUs (Intel Xeon).", "melt, quench and vibrations of the glass with PET-MAD, 6 runs (118 atoms): 1,770 to 1,941 s each on 4 vCPUs (Intel Xeon).", "r²SCAN relaxation of the glass in our DFT code, 6 runs (118 atoms): 139 to 835 s each on 16 vCPUs (AMD EPYC).", "levels of the glass in our DFT code, once with HSE06 and twice with dielectric-dependent PBE0, 6 runs (118 atoms): 294 to 612 s each on 16 vCPUs (AMD EPYC).", "melt and quench of the insulator on the channel with PET-MAD, 10 runs (292 atoms): 551 to 3,168 s each on 16 vCPUs (AMD EPYC, Intel Xeon).", "r²SCAN relaxation of the stack in our DFT code, 10 runs (388 atoms): 219 to 612 s each on 16 vCPUs (Intel Xeon)."]}